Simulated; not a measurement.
{"formula": "LiYS2", "space_group": "R-3m", "property": "band gap under pressure", "method": {"name": "r²SCAN, from cells of slightly less and more volume with the shape and atoms relaxed, at 0 K", "program": "dft", "known_error": "In our tests of r²SCAN on nine mostly stiff crystals without moments, the gap's dE/d ln V was on average 1.0 eV from the measured one and its dE/dP 7 meV per GPa, though a soft crystal's error per GPa can be many times that."}, "notes": ["The remaining notes are on the crystal's structure and ground state.", "The gap in r²SCAN is typically 20 to 30% too narrow, by our tests."], "caution": "Some of these results are doubtful; see the notes after them.", "values": {"gap_slope_with_pressure_meV_per_GPa": null, "gap_slope_with_log_volume_eV": null, "least_direct_gap_slope_with_log_volume_eV": 2.27, "hydrostatic_bulk_modulus_GPa": 49.7}, "structure": {"cell": {"a": 3.909, "c": 18.524}, "sites": [["Li", "3a", 0, 0, 0], ["Y", "3b", 0, 0, 0.5], ["S", "6c", 0, 0, 0.2499]], "relaxed_in": "r²SCAN", "starting_structure": "a calculated one from the Materials Project"}, "ground_state": {"method": "r²SCAN", "program": "dft", "energy_above_hull_meV_per_atom": 0, "band_gap_eV": 2.37, "magnetic_order": "none"}, "notes_on_the_results": {"notes": ["With 2% less and more volume (steps of 0.02 in ln V), and the shape and atoms relaxed, the pressure changes by +1.04 and −0.95 GPa, which is a bulk modulus of 49.7 GPa. Each 1% of volume changes a by 0.26% and c by 0.49%.", "The r²SCAN gap changes by −83 meV when squeezed and by +73 meV when stretched. Those make no single slope, as the top of the valence bands moves to another k-point when squeezed. The squeezed side alone gives a dE/d ln V of 4.16 eV and the stretched side 3.67, and neither counts as a result.", "The least direct gap changes by −47 meV when squeezed and by +44 meV when stretched, so its dE/d ln V is 2.27 eV and its dE/dP is −45.7 meV per GPa."]}, "run_times": {"this_property": ["r²SCAN relaxation in a fixed cell, 5 runs (4 atoms, 500 k-points): from 5 s (1 step) to 10 s (3 steps) on 4 vCPUs (AMD EPYC), summing to 37 s.", "r²SCAN single point with band energies, 3 runs (4 atoms, 108 k-points, bands at 36 k-points): 4 to 5 s each on 4 vCPUs (AMD EPYC), summing to 14 s.", "Together these used 3.4 vCPU-minutes."]}}